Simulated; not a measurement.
{"formula": "TaRuAs", "space_group": "F-43m", "property": "Mössbauer parameters", "of": {"nucleus": "99Ru"}, "method": {"name": "r²SCAN", "program": "dft", "known_error": "In our tests its isomer shifts missed 11 measured ones by 0.06 mm/s on average, of a range of 1.9."}, "notes": ["The parameters are for atoms at rest. Velocities are for the γ ray of 89.4 keV.", "The isomer shift is against Ru metal, from the density at the nucleus by a straight line that is fitted to the measured shifts of 11 sites. Four of those are complex ions, which we calculated in salts of our own choice.", "The values leave out spin–orbit coupling."], "structure": {"cell": {"a": 5.934}, "sites": [["Ta", "4a", 0, 0, 0], ["Ru", "4c", 0.25, 0.25, 0.25], ["As", "4b", 0.5, 0.5, 0.5]], "relaxed_in": "r²SCAN", "starting_structure": "a calculated one from the Alexandria database"}, "values": {"sites": {"Ru": {"isomer_shift_mm_per_s": -0.19, "quadrupole_coupling_mm_per_s": 0}}}, "ground_state": {"method": "r²SCAN", "program": "dft", "energy_above_hull_meV_per_atom": 0, "magnetic_order": "none"}, "notes_on_the_results": {"notes": ["By Löwdin's projections, Ru's d orbitals hold 7.49 electrons. These counts move charge from anions to cations, so they compare only between sites with like neighbours, and to about 0.03 electron.", "The remaining notes are on the crystal's structure and ground state.", "At its size, the gap in r²SCAN is typically 20 to 40% too narrow, by our tests, and can be under half the real one."]}, "run_times": {"this_property": ["r²SCAN single point with electric field gradients (3 atoms, 9×9×9 k-mesh): 4 s on 4 vCPUs (AMD EPYC).", "r²SCAN single point (3 atoms, 9×9×9 k-mesh): 3 s on 4 vCPUs (AMD EPYC).", "Together these used 28 vCPU-seconds."]}}